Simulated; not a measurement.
{"material": "amorphous SiO₂/largely crystalline HfO₂ with an oxide layer of 75% Nb and 25% Al", "family": "dipole layers between amorphous silica and largely crystalline hafnia", "design": {"dopant": "Nb", "codopant": "Al", "share": 25}, "added_cations_1e14_per_cm2": {"Al": 1.81, "Nb": 5.44}, "method": "Learned potentials made this structure. NEP89 quenched the two films, and PET-MAD relaxed them, and then, with every mass set to 25 u, melted the middle of the stack at 5000 K, held it at 3200 K for 4.5 ps, cooled it to 1400 K in 9 ps and then to 100 K, and relaxed it. r²SCAN at 500 eV (PAW, Γ point, dipole correction) then relaxed it for up to 12 steps, towards 0.12 eV/Å. Atoms tagged 0 stayed where the potentials put them, and those tagged 2 moved as one body. The undoped stacks' and crystalline oxides' values were calculated beforehand in the DFT code, with the same PAW files. A threshold shift is the vacuum step of a blank, which is the same stack with a layer of HfO₂, less this stack's.", "check_against_measurements": "This method missed its check: for six elements, differences between mean shifts were 0.32 V off, where 0.25 was allowed and predicting no change gives 0.44. That supports a large change's direction, and not its size. The other quantities are unchecked. Measured with Al alone, in other stacks: +40 mV for each 10¹⁴/cm² (Suarez-Segovia et al., IEEE Electron Device Letters), and +0.12 V for 0.56 nm of its oxide (Zheng et al., IEEE Transactions on Electron Devices, 2022). No measured shift was compared for Nb.", "limits": "There is no silicon channel, gate metal or fixed charge, and the layer was put at the interface by hand. The potentials have no explicit long-range electrostatics. PET-MAD's energies favour large dipoles more than r²SCAN's do, so it probably exaggerates differences between layers. The slab's free faces can set its gap. The melt's height is fixed by an assumed volume for each oxide, which the added thickness mostly repeats.", "note": "This is one small glass. Its step scatters from glass to glass by 0.6 to 1.2 V, depending on the layer, so only the mean of many is a prediction. A state's shares are as the DFT code divides it among the atoms, and another division would give other shares.", "zero_of_the_shifts": "The blank only adds HfO₂ to HfO₂, which should shift nothing, yet its vacuum step lies 0.26 ± 0.05 V from that of the stack with no layer, for an unknown cause. So the zero of these shifts is unsure by about that much, and those from the blank were mostly more negative than the measured ones. This layer's mean shift is negative from the blank and positive from the stack with no layer, so the calculation doesn't show which way it moves a threshold.", "threshold_shift_of_all_cells_V": {"mean": -0.023, "standard_error": 0.067, "cells": 127, "mean_from_the_stack_with_no_layer": 0.238}, "r2SCAN": {"vacuum_step_hafnia_less_silica_eV": -1.76, "slab_gap_eV": 2.714, "highest_filled_state_shares": {"O": 0.95, "Si": 0.03, "Hf": 0.0, "Nb": 0.01, "Al": 0.01}, "lowest_empty_state_shares": {"O": 0.32, "Si": 0.0, "Hf": 0.03, "Nb": 0.65, "Al": 0.0}, "threshold_shift_V": 1.306, "largest_force_left_eV_per_angstrom": 0.083, "dopants": {"Al": {"effective_coordination_number": 4.1, "oxygen_bond_angstrom": 1.782, "share_of_its_oxygens_on_Si": 0.56, "share_of_its_oxygens_on_Hf": 0.22}, "Nb": {"effective_coordination_number": 4.78, "oxygen_bond_angstrom": 1.938, "share_of_its_oxygens_on_Si": 0.28, "share_of_its_oxygens_on_Hf": 0.55}}, "Si_O_Si_bridges": 42, "oxygens_on_one_Si": 12, "O_O_bonds": 0}, "structure_from_the_learned_potentials": {"cell_angstrom": [10.5, 10.5, 30.0], "elements": "O O Si Si Si O O O Si O O Si O O Si O Si O Si Si O O O O O Si O Si O O O O Si O Si Si O O Si O O O O Si O O O O O O Si O O Si O O O O O O Si O Si O Si Si O O O Si Si O O O O O O O Hf O O Hf O Hf O Hf Hf O Hf O Hf Hf O O Hf O O O Hf O O O O O O Hf O O Hf O O Hf O O Hf O Hf O Hf O Hf Hf Hf O Hf O Hf O O O Hf O O O O O O O O O Hf O O Hf O Nb O O O O O O Al O O O Nb O Nb Al Nb O O O Nb Nb O O O O", "tags": "11100011100110011011101000011110000000100010011110101111001111101011100022111121112122111221121122212221122111211111211112212211121212112211111211111111111111111111111111", "positions_angstrom": [[5.612, 0.006, 11.432], [9.57, 0.582, 10.927], [0.902, 6.284, 11.155], [5.177, 0.056, 7.07], [10.236, 8.836, 7.456], [8.065, 0.122, 8.769], [2.808, 3.416, 12.572], [1.612, 0.337, 10.89], [6.356, 3.234, 11.312], [1.141, 4.42, 7.85], [4.697, 5.555, 5.889], [1.41, 3.333, 11.744], [5.276, 1.292, 18.271], [2.021, 5.082, 5.485], [1.091, 3.98, 6.283], [2.28, 6.833, 11.753], [3.808, 7.346, 11.461], [6.965, 6.523, 7.033], [9.031, 9.979, 9.895], [4.731, 5.214, 9.6], [1.069, 6.339, 9.545], [5.476, 10.496, 8.633], [8.191, 6.73, 9.445], [4.266, 1.364, 6.671], [8.49, 2.088, 7.04], [3.159, 6.142, 6.015], [2.283, 10.496, 5.699], [5.389, 0.826, 10.036], [0.671, 4.765, 11.676], [1.627, 2.785, 10.216], [4.463, 6.782, 10.034], [9.384, 10.019, 6.66], [2.674, 8.983, 6.213], [4.204, 9.258, 6.791], [2.622, 1.268, 6.683], [8.585, 3.684, 6.696], [8.774, 4.814, 7.877], [2.877, 6.382, 7.602], [2.309, 1.365, 9.83], [6.706, 0.15, 6.464], [2.934, 7.616, 5.331], [1.292, 8.655, 7.045], [0.272, 10.228, 13.202], [8.154, 0.487, 7.191], [1.854, 2.555, 6.105], [8.228, 8.906, 10.807], [3.211, 4.66, 9.476], [5.533, 2.684, 12.619], [5.494, 4.49, 10.8], [9.471, 7.399, 7.263], [3.571, 5.592, 15.855], [7.084, 4.106, 6.106], [7.568, 6.547, 11.904], [0.362, 0.676, 11.918], [6.433, 2.082, 10.172], [4.76, 6.844, 12.603], [10.009, 3.853, 5.85], [5.543, 4.683, 8.253], [3.63, 8.973, 11.468], [10.063, 7.137, 11.437], [8.537, 7.332, 10.894], [6.461, 4.906, 13.631], [4.41, 10.029, 12.43], [2.164, 1.002, 8.243], [7.721, 5.134, 12.711], [2.068, 5.464, 8.666], [0.465, 2.216, 12.447], [3.893, 1.446, 10.121], [7.826, 3.825, 11.74], [8.352, 6.4, 7.895], [6.032, 5.204, 6.779], [10.206, 9.215, 9.036], [9.313, 3.253, 23.024], [1.807, 10.114, 22.405], [9.968, 0.334, 18.999], [10.03, 6.427, 18.878], [2.066, 6.664, 18.824], [0.076, 8.514, 20.575], [3.249, 8.514, 22.854], [9.968, 1.67, 21.262], [7.58, 4.414, 20.95], [8.897, 8.287, 19.293], [9.891, 8.597, 24.669], [5.806, 3.676, 21.674], [1.838, 1.519, 24.33], [3.018, 1.477, 22.667], [1.453, 10.036, 17.036], [5.019, 5.652, 21.827], [5.541, 3.144, 17.269], [4.067, 3.296, 22.82], [8.624, 1.334, 22.82], [0.499, 0.016, 20.772], [2.84, 8.1, 20.918], [6.748, 4.67, 23.565], [5.837, 10.344, 21.721], [2.428, 2.779, 15.26], [9.704, 6.947, 22.783], [7.15, 7.66, 24.595], [5.875, 6.534, 23.644], [2.528, 10.128, 18.975], [9.818, 10.089, 22.529], [1.442, 3.469, 22.531], [1.918, 8.565, 24.484], [1.952, 1.688, 20.688], [5.315, 9.205, 19.973], [0.564, 6.84, 24.244], [1.661, 6.729, 22.545], [6.798, 1.834, 21.907], [6.064, 7.318, 20.637], [2.396, 5.028, 20.846], [1.83, 4.944, 24.553], [3.454, 1.428, 19.198], [4.947, 8.765, 17.505], [1.998, 5.419, 16.364], [6.398, 10.188, 17.602], [7.152, 4.169, 17.894], [8.657, 5.157, 22.785], [10.212, 0.294, 16.126], [0.603, 3.363, 20.526], [0.199, 8.653, 18.036], [0.987, 6.689, 20.57], [2.961, 5.09, 22.845], [0.449, 3.302, 24.225], [7.556, 6.741, 19.398], [8.32, 8.457, 23.19], [9.833, 1.337, 24.512], [3.556, 8.267, 18.971], [10.116, 5.069, 21.032], [7.705, 8.966, 20.895], [7.317, 10.25, 23.188], [3.455, 4.887, 19.059], [9.854, 5.128, 24.565], [4.832, 3.675, 19.89], [5.334, 8.305, 22.407], [7.374, 6.789, 22.202], [3.024, 10.384, 15.802], [3.879, 6.68, 23.905], [4.245, 10.438, 23.092], [7.749, 1.414, 17.344], [2.571, 8.223, 17.12], [8.437, 4.859, 19.185], [7.982, 9.087, 17.798], [4.65, 6.583, 19.367], [0.625, 10.187, 24.118], [0.744, 8.466, 15.593], [8.426, 6.918, 14.946], [10.266, 3.075, 16.505], [4.05, 7.067, 15.323], [3.498, 3.032, 17.869], [1.486, 1.527, 17.709], [4.484, 5.092, 17.121], [4.405, 1.154, 20.952], [10.201, 9.626, 14.699], [9.6, 6.476, 16.378], [8.786, 8.628, 14.426], [5.172, 2.598, 15.438], [0.766, 7.123, 17.15], [4.743, 9.175, 13.77], [4.077, 2.639, 13.789], [5.283, 6.123, 14.041], [4.322, 9.079, 15.608], [9.558, 3.076, 19.059], [6.625, 6.938, 15.151], [5.894, 10.173, 15.752], [9.528, 1.599, 17.627], [1.607, 3.25, 16.783], [8.95, 5.548, 13.747], [4.032, 4.811, 14.522], [1.497, 4.01, 18.788], [3.721, 0.869, 13.137]]}, "structure_after_r2SCAN": {"cell_angstrom": [10.5, 10.5, 30.0], "elements": "O O Si Si Si O O O Si O O Si O O Si O Si O Si Si O O O O O Si O Si O O O O Si O Si Si O O Si O O O O Si O O O O O O Si O O Si O O O O O O Si O Si O Si Si O O O Si Si O O O O O O O Hf O O Hf O Hf O Hf Hf O Hf O Hf Hf O O Hf O O O Hf O O O O O O Hf O O Hf O O Hf O O Hf O Hf O Hf O Hf Hf Hf O Hf O Hf O O O Hf O O O O O O O O O Hf O O Hf O Nb O O O O O O Al O O O Nb O Nb Al Nb O O O Nb Nb O O O O", "tags": "11100011100110011011101000011110000000100010011110101111001111101011100022111121112122111221121122212221122111211111211112212211121212112211111211111111111111111111111111", "positions_angstrom": [[5.635, -0.076, 11.394], [9.6, 0.548, 10.938], [0.932, 6.226, 11.181], [5.177, 0.056, 7.07], [10.236, 8.836, 7.456], [8.065, 0.122, 8.769], [2.851, 3.322, 12.564], [1.65, 0.287, 10.873], [6.397, 3.176, 11.257], [1.141, 4.42, 7.85], [4.697, 5.555, 5.889], [1.439, 3.267, 11.753], [5.376, 1.048, 18.214], [2.021, 5.082, 5.485], [1.091, 3.98, 6.283], [2.315, 6.738, 11.805], [3.839, 7.246, 11.484], [6.965, 6.523, 7.033], [9.034, 9.969, 9.893], [4.728, 5.161, 9.599], [1.093, 6.327, 9.576], [5.476, 10.496, 8.633], [8.217, 6.716, 9.453], [4.266, 1.364, 6.671], [8.49, 2.088, 7.04], [3.159, 6.142, 6.015], [2.283, 10.496, 5.699], [5.394, 0.794, 10.034], [0.701, 4.704, 11.692], [1.637, 2.744, 10.222], [4.477, 6.722, 10.046], [9.384, 10.019, 6.66], [2.674, 8.983, 6.213], [4.204, 9.258, 6.791], [2.622, 1.268, 6.683], [8.585, 3.684, 6.696], [8.774, 4.814, 7.877], [2.877, 6.382, 7.602], [2.331, 1.336, 9.826], [6.706, 0.15, 6.464], [2.934, 7.616, 5.331], [1.292, 8.655, 7.045], [0.358, 10.121, 13.168], [8.154, 0.487, 7.191], [1.854, 2.555, 6.105], [8.255, 8.882, 10.819], [3.201, 4.63, 9.467], [5.612, 2.58, 12.565], [5.495, 4.417, 10.786], [9.471, 7.399, 7.263], [3.732, 5.371, 15.834], [7.084, 4.106, 6.106], [7.645, 6.49, 11.922], [0.409, 0.607, 11.91], [6.46, 2.024, 10.126], [4.807, 6.726, 12.606], [10.009, 3.853, 5.85], [5.543, 4.683, 8.253], [3.653, 8.869, 11.485], [10.104, 7.102, 11.457], [8.583, 7.31, 10.898], [6.572, 4.77, 13.557], [4.462, 9.924, 12.407], [2.164, 1.002, 8.243], [7.821, 5.027, 12.63], [2.068, 5.464, 8.666], [0.514, 2.14, 12.467], [3.91, 1.429, 10.136], [7.889, 3.76, 11.612], [8.352, 6.4, 7.895], [6.032, 5.204, 6.779], [10.206, 9.215, 9.036], [9.392, 2.95, 22.978], [1.886, 9.811, 22.359], [10.141, 0.078, 18.933], [10.133, 6.14, 18.822], [2.168, 6.414, 18.778], [0.158, 8.226, 20.522], [3.329, 8.211, 22.808], [10.053, 1.373, 21.214], [7.642, 4.105, 20.895], [8.989, 7.979, 19.253], [9.971, 8.295, 24.623], [5.876, 3.359, 21.629], [1.917, 1.216, 24.284], [3.098, 1.175, 22.621], [1.577, 9.798, 17.009], [5.102, 5.348, 21.783], [5.649, 2.886, 17.181], [4.146, 2.993, 22.774], [8.703, 1.032, 22.774], [0.592, -0.272, 20.724], [2.917, 7.826, 20.874], [6.827, 4.367, 23.519], [5.916, 10.048, 21.685], [2.538, 2.565, 15.197], [9.783, 6.645, 22.737], [7.229, 7.358, 24.549], [5.954, 6.231, 23.598], [2.673, 9.895, 18.921], [9.897, 9.786, 22.483], [1.522, 3.167, 22.485], [1.998, 8.263, 24.438], [2.047, 1.408, 20.649], [5.406, 8.912, 19.953], [0.643, 6.537, 24.198], [1.74, 6.427, 22.499], [6.882, 1.537, 21.872], [6.144, 7.019, 20.594], [2.475, 4.752, 20.793], [1.909, 4.642, 24.507], [3.57, 1.229, 19.156], [5.064, 8.544, 17.479], [2.165, 5.163, 16.356], [6.524, 9.945, 17.576], [7.263, 3.884, 17.863], [8.736, 4.855, 22.739], [10.343, 0.049, 16.087], [0.694, 3.07, 20.474], [0.309, 8.383, 17.993], [1.079, 6.4, 20.512], [3.04, 4.788, 22.799], [0.529, 2.999, 24.179], [7.645, 6.447, 19.359], [8.399, 8.154, 23.144], [9.913, 1.034, 24.466], [3.663, 8.021, 18.928], [10.19, 4.77, 20.978], [7.799, 8.672, 20.852], [7.396, 9.948, 23.142], [3.535, 4.632, 18.99], [9.933, 4.825, 24.519], [4.823, 3.354, 19.877], [5.413, 8.003, 22.361], [7.453, 6.492, 22.159], [3.17, 10.171, 15.814], [3.959, 6.378, 23.859], [4.324, 10.135, 23.046], [7.882, 1.149, 17.305], [2.687, 7.977, 17.076], [8.529, 4.576, 19.154], [8.096, 8.826, 17.782], [4.731, 6.314, 19.326], [0.705, 9.884, 24.072], [0.891, 8.247, 15.532], [8.544, 6.716, 14.863], [10.368, 2.828, 16.444], [4.191, 6.856, 15.314], [3.613, 2.804, 17.772], [1.604, 1.298, 17.65], [4.654, 4.855, 17.08], [4.503, 0.876, 20.918], [10.344, 9.421, 14.639], [9.73, 6.258, 16.288], [8.943, 8.414, 14.352], [5.286, 2.381, 15.358], [0.881, 6.892, 17.08], [4.831, 9.068, 13.74], [4.154, 2.512, 13.726], [5.404, 5.971, 13.998], [4.459, 8.866, 15.574], [9.661, 2.8, 19.011], [6.746, 6.79, 15.1], [6.063, 9.924, 15.725], [9.658, 1.352, 17.573], [1.709, 3.014, 16.715], [9.077, 5.356, 13.655], [4.178, 4.617, 14.484], [1.597, 3.731, 18.74], [3.763, 0.747, 13.108]]}, "run_times": ["melt and quench of 2 cells with the learned potential PET-MAD, 64 runs (170 atoms): 2,141 to 6,332 s each on 4 vCPUs (AMD EPYC, Intel Xeon).", "r²SCAN relaxation, 128 runs (170 atoms): 119 to 1,205 s each on 16 vCPUs (AMD EPYC, Intel Xeon).", "HSE06 single point, 4 runs (170 atoms): 407 to 812 s each on 16 vCPUs (AMD EPYC)."]}